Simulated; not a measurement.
{"formula": "Mn3Ni12Ga", "space_group": "P4/mmm", "property": "plasma frequency and Fermi velocity", "method": {"name": "r²SCAN", "program": "The DFT code and BoltzTraP2 26.3.1", "known_error": "In our tests on 28 metals, its plasma frequencies missed the measured ones by 13% in the median and were mostly too high, most of all in the magnets Fe and FeSn, at 1.7 and 2.6 times the measured."}, "notes": ["BoltzTraP2 interpolated the bands from 1805 irreducible k-points. The sums over the Fermi surface are at 300 K, without spin–orbit coupling. The plasma frequency is Drude's, unscreened. All electrons are taken to have one mean free path λ, which isn't calculated. Correlations that make electrons heavier are left out.", "These are the figures of the magnetic order that is given, and can change much with that order.", "The remaining notes are on the crystal's structure and ground state.", "r²SCAN can give a metal moments that are too large, or that the real one lacks, and can choose the wrong order."], "values": {"plasma_frequency_eV": 4.33, "rms_fermi_velocity_1e5_m_per_s": 4.28, "resistivity_times_mean_free_path_1e-16_ohm_m2": 13.2, "lowest_plasma_frequency_eV": 3.84, "highest_plasma_frequency_eV": 4.56, "resistivity_times_mean_free_path_along_best_axis_1e-16_ohm_m2": 11.3, "resistivity_times_mean_free_path_along_worst_axis_1e-16_ohm_m2": 19.4, "spin_polarisation_of_current_percent": 45}, "structure": {"cell": {"a": 3.553, "c": 14.125}, "sites": [["Mn", "1a", 0, 0, 0], ["Mn", "2g", 0, 0, 0.2507], ["Ni", "1c", 0.5, 0.5, 0], ["Ni", "1d", 0.5, 0.5, 0.5], ["Ni", "2h", 0.5, 0.5, 0.2514], ["Ni", "4i", 0, 0.5, 0.1254], ["Ni", "4i", 0, 0.5, 0.3761], ["Ga", "1b", 0, 0, 0.5]], "relaxed_in": "r²SCAN", "starting_structure": "a calculated one from the Alexandria database"}, "ground_state": {"method": "r²SCAN", "program": "dft", "energy_above_hull_meV_per_atom": 0, "magnetic_order": "ferromagnetic"}, "notes_on_the_results": {"notes": ["The plasma frequency is 4.56 eV in the ab plane and 3.84 along c, with a root mean square of 4.33.", "The resistivity times λ is 11.3 × 10⁻¹⁶ Ω m² in the ab plane and 19.4 along c, with a harmonic mean of 13.2.", "The mean plasma frequency is 3.69 eV for the majority spin and 2.27 eV for the minority spin, which add in squares. In these sums the two spins have 0.15 and 0.29 states per eV and atom, with root-mean-square velocities of 6.32 and 2.75 × 10⁵ m/s. With one relaxation time, the current's spin polarisation is 45%, in favour of the majority spin."]}, "run_times": {"this_property": ["r²SCAN single point with band energies, 22 runs (16 atoms, 1,176 k-points, spin-polarised): from 33 s (bands at 128 k-points) to 1.7 min (bands at 160 k-points) on 16 vCPUs, summing to 18 min.", "BoltzTraP2, band interpolation and Boltzmann transport, 5 runs (16 atoms): from 16 s (26 bands, 56 irreducible k-points) to 47 s (27 bands, 1,805 irreducible k-points) on 4 vCPUs (AMD EPYC), summing to 2.2 min.", "Together these used 5.0 vCPU-hours."]}}